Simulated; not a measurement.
{"formula": "Cu2HgGeSe3S", "space_group": "Cm", "property": "Seebeck coefficient against doping and temperature", "of": {"carriers": "electrons"}, "method": {"name": "Boltzmann equation at a constant relaxation time, on HSE06's bands with spin–orbit coupling, as our own script fitted them to its levels and r²SCAN's", "program": "The DFT code and BoltzTraP2 26.3.1", "known_error": "In our tests on five undoped semimetals at 300 K, it had the wrong sign in two, and missed the measured coefficients by 8 to 79 μV/K, while it gave another, Fe₂VAl, a false gap of about 1 eV. In later tests with the DFT code on ScAs and WSi₂, whose bands overlap by over 1 eV, it had the right signs, and missed their small coefficients by up to 7 μV/K. In our tests on 16 doped crystals with gaps under 1 eV in r²SCAN, it missed 66 measured coefficients by 20 μV/K in the median, and nine in ten by under 70."}, "notes": ["BoltzTraP2 interpolated the bands from 496 k-points that symmetry leaves distinct, and misses further points near the edges by about 6 meV.", "The undoped values hang on the gap, and the coefficient above all on the assumption that electrons and holes have the same relaxation time. At 300 and 600 K they hold only for a perfect crystal, since a real one's defects can outnumber so few carriers. At 300 K the coefficient can be tens of μV/K off, since the sums count no state over 18 kT from the Fermi level.", "Each mass is that of one parabolic band with as many electrons and the same conductivity or Seebeck coefficient. Those are of the electrons alone, and count the undoped crystal's own among them.", "The values without an axis are for grains of all orientations side by side. In so low a symmetry the axes are the conductivity's principal ones, which are found anew at each doping and temperature.", "While one sign of carrier conducts, the coefficient depends on how the relaxation time changes with energy, and not on its length. The second set of values has scattering in proportion to the density of states, which in doped crystals missed measurements by more, nearly always falling short, and sometimes had the wrong sign.", "Doping only moves the Fermi level in the static crystal's bands, which is crude at 10²¹ per cm³. Phonon drag and polarons are left out, and whether the crystal can be so doped or so heated isn't calculated.", "The remaining notes are on the crystal's structure and ground state.", "r²SCAN puts Cu's and Ag's filled d levels too high, so such a compound's gap is typically 0.6 to 1.1 eV too narrow, and can close."], "caution": "Some of these results are doubtful; see the notes after them.", "structure": {"cell": {"a": 8.075, "b": 8.102, "c": 6.767, "beta": 126.16}, "sites": [["Cu", "4b", 0, 0.2353, 0], ["Hg", "2a", 0.4936, 0, 0.4832], ["Ge", "2a", 0.9997, 0, 0.481], ["Se", "2a", 0.631, 0, 0.2065], ["Se", "4b", 0.1321, 0.2291, 0.7593], ["S", "2a", 0.0923, 0, 0.2219]], "relaxed_in": "r²SCAN", "starting_structure": "a calculated one from the Open Quantum Materials Database"}, "values": {"net_doping_per_cm3": [1e+18, 1e+19, 1e+20, 1e+21], "seebeck_coefficient_microvolt_per_K": {"300 K": [-196, -63, -38, null], "600 K": [-286, -122, -72, null], "900 K": [-293, -179, -105, null]}, "seebeck_coefficient_with_scattering_by_density_of_states_microvolt_per_K": {"300 K": [-143, -25, 28, null], "600 K": [-222, -62, 24, null], "900 K": [-256, -98, 12, null]}, "seebeck_coefficient_by_axis_microvolt_per_K": {"best conducting": {"300 K": [-195, -61, -39, null], "600 K": [-283, -120, -74, null], "900 K": [-279, -175, -107, null]}, "second": {"300 K": [-198, -64, -37, null], "600 K": [-288, -123, -72, null], "900 K": [-301, -180, -106, null]}, "third": {"300 K": [-195, -64, -37, null], "600 K": [-287, -123, -70, null], "900 K": [-301, -180, -102, null]}}, "conductivity_over_relaxation_time_1e18_per_ohm_m_s": {"300 K": [0.27, 2.2, 13, null], "600 K": [0.24, 2.1, 12, null], "900 K": [0.27, 1.9, 12, null]}, "conductivity_over_relaxation_time_by_axis_1e18_per_ohm_m_s": {"best conducting": {"300 K": [0.29, 2.3, 13, null], "600 K": [0.25, 2.1, 13, null], "900 K": [0.28, 1.9, 13, null]}, "second": {"300 K": [0.27, 2.3, 13, null], "600 K": [0.24, 2.1, 13, null], "900 K": [0.27, 1.9, 12, null]}, "third": {"300 K": [0.26, 2.1, 12, null], "600 K": [0.23, 2.0, 12, null], "900 K": [0.26, 1.8, 11, null]}}, "undoped_seebeck_coefficient_microvolt_per_K": {"300 K": -688, "600 K": -337, "900 K": -221}, "undoped_seebeck_coefficient_with_scattering_by_density_of_states_microvolt_per_K": {"300 K": -980, "600 K": -490, "900 K": -318}, "undoped_seebeck_coefficient_by_axis_microvolt_per_K": {"best conducting": {"300 K": -492, "600 K": -255, "900 K": -173}, "second": {"300 K": -779, "600 K": -374, "900 K": -244}, "third": {"300 K": -845, "600 K": -397, "900 K": -252}}, "undoped_conductivity_over_relaxation_time_1e18_per_ohm_m_s": {"300 K": 1.2e-05, "600 K": 0.011, "900 K": 0.14}, "undoped_conductivity_over_relaxation_time_by_axis_1e18_per_ohm_m_s": {"best conducting": {"300 K": 1.3e-05, "600 K": 0.012, "900 K": 0.15}, "second": {"300 K": 1.1e-05, "600 K": 0.011, "900 K": 0.14}, "third": {"300 K": 1e-05, "600 K": 0.01, "900 K": 0.13}}, "undoped_carriers_of_each_sign_per_cm3": {"300 K": 35000000000000.0, "600 K": 3.8e+16, "900 K": 5.6e+17}, "fermi_level_above_the_conduction_band_bottom_eV": {"300 K": [0.02, 0.16, 0.49, null], "600 K": [-0.03, 0.14, 0.47, null], "900 K": [-0.1, 0.1, 0.44, null]}, "conductivity_mass_in_electron_masses": {"300 K": [0.1, 0.13, 0.22, null], "600 K": [0.12, 0.14, 0.23, null], "900 K": [0.14, 0.15, 0.23, null]}, "seebeck_mass_in_electron_masses": {"300 K": [0.093, 0.1, 0.27, null], "600 K": [0.098, 0.11, 0.27, null], "900 K": [0.11, 0.12, 0.27, null]}, "highest_power_factor_over_relaxation_time_1e10_W_per_m_K2_s": {"300 K": 1.8, "600 K": 7.3, "900 K": 16}, "doping_at_that_power_factor_per_cm3": {"300 K": 1e+20, "600 K": 1e+20, "900 K": 1e+20}, "seebeck_coefficient_at_that_power_factor_microvolt_per_K": {"300 K": -38, "600 K": -72, "900 K": -100}, "with_a_coefficient_of_at_least_100_microvolt_per_K": {"highest_power_factor_over_relaxation_time_1e10_W_per_m_K2_s": {"300 K": 1.2, "600 K": 3.1}, "doping_at_that_power_factor_per_cm3": {"300 K": 2e+18, "600 K": 8e+18}, "seebeck_coefficient_at_that_power_factor_microvolt_per_K": {"300 K": -135, "600 K": -133}}, "gap_of_these_bands_eV": 0.58}, "ground_state": {"method": "r²SCAN", "program": "dft", "energy_above_hull_meV_per_atom": 11, "magnetic_order": "none"}, "notes_on_the_results": {"notes": ["The bands are r²SCAN's, corrected by a fit to HSE06's own levels at 52 k-points. Near the edges the fit misses a point that is left out of it by about 17 meV, on average.", "The bands have a gap of 0.58 eV, against a gap of 0.03 eV in r²SCAN with spin–orbit coupling. HSE06 was made self-consistent on a thin k-mesh, which can widen a narrow gap by about 0.05 eV.", "Within 0.3 eV of their bottom, the conduction bands have minima at Γ (one valley). Near the valence band's top the fit misses one of HSE06's own levels by 61 meV.", "If the real crystal has a gap, even HSE06 may leave it too narrow or closed, since the structure was relaxed without one, which can move the bonds that set it.", "The undoped crystal's own electrons and holes change the coefficient by 10 μV/K or more up to 10¹⁸ per cm³ at 900 K, and the second set's often at heavier doping and lower temperature too. Those values hang on the gap, and on giving electrons and holes the same relaxation time.", "A null Seebeck coefficient at one doping is where the Fermi level would lie over 0.5 eV beyond the gap, which wasn't calculated.", "The highest power factor is sought among the dopings of 10¹⁷ to 10²¹ per cm³ that give the coefficient the carriers' own sign, and leave the Fermi level within 0.5 eV of the gap. At 300, 600 and 900 K it is still rising at one of those limits. At 300 and 600 K its coefficient is under 100 μV/K in size, so the carriers' own conduction of heat would leave a poor thermoelectric."]}, "run_times": {"this_property": ["r²SCAN+SOC single point with band energies, 10 runs (8 atoms, 294 k-points): from 44 s (bands at 6 k-points) to 86 s (bands at 116 k-points) on 16 vCPUs (AMD EPYC), summing to 10 min.", "Gaussian-process model of a hybrid's correction to the bands, 4 runs: 2 to 5 s each on 4 vCPUs (AMD EPYC), summing to 13 s.", "HSE06+SOC single point with band energies, 3 runs (8 atoms, 3×3×3 k-mesh, light settings): from 3.0 min (bands at 12 k-points) to 3.9 min (bands at 18 k-points) on 16 vCPUs (AMD EPYC), summing to 10 min.", "BoltzTraP2, band interpolation and Boltzmann transport (8 atoms, 10 bands, 496 irreducible k-points): 36 s on 4 vCPUs (AMD EPYC).", "BoltzTraP2, band interpolation and search for valleys (8 atoms, 10 bands, 496 irreducible k-points): 30 s on 4 vCPUs (AMD EPYC).", "Together these used 5.4 vCPU-hours."]}}